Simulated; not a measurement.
{"formula": "GaAl3N4", "space_group": "P-43m", "property": "point defect", "of": {"defect": "Mg on Ga's site"}, "method": {"name": "HSE06 supercell at one k-point, with the atoms held where r²SCAN left them after a search in PBEsol, and corrected for its size", "program": "VASP 6.6.1, with our DFT code for the band gap and the permittivities, and pydefect 0.10.1 for the correction", "known_error": "Only two deep acceptors' levels were checked, which were 0.06 and 0.13 eV deeper than measured; it binds localised holes less deeply than our study in r²SCAN, by up to 2 eV in the widest gaps."}, "notes": ["Charges from +1 to −1 were calculated, in a supercell of 72 atoms whose images lie 9.8 Å apart. There, at one mean-value k-point, away from Γ, VASP relaxed seven defect structures with PBEsol, and then, with r²SCAN, the best at each charge that the defect held. A relaxation stops, often at its first step in the second functional, once it is predicted to gain under 4 meV more in the first or 8 meV in the second, and that gain is counted. One that runs out of steps may have up to 50 meV left. The size correction (after Kumagai and Oba) uses a static permittivity of 8.4.", "Only the nearest neighbours are listed, so longer bonds may be left out.", "The remaining notes are on the crystal's structure and ground state.", "The gap in r²SCAN is typically 20 to 30% too narrow, by our tests."], "caution": "Some of these results are doubtful; see the notes after them.", "structure": {"cell": {"a": 4.401}, "sites": [["Ga", "1a", 0, 0, 0], ["Al", "3c", 0, 0.5, 0.5], ["N", "4e", 0.2555, 0.2555, 0.2555]], "relaxed_in": "r²SCAN", "starting_structure": "a calculated one from the Open Quantum Materials Database"}, "values": {"host_band_gap_eV": 4.63, "stable_charges": [0, -1], "further_charges_may_be_stable": true, "transition_levels": [{"charges": "0/-1", "above_valence_band_eV": 0.76, "below_conduction_band_eV": 3.87}]}, "ground_state": {"method": "r²SCAN", "program": "our DFT code", "energy_above_hull_meV_per_atom": 20, "magnetic_order": "none"}, "notes_on_the_results": {"notes": ["VASP then ran HSE06 on two of the defect's structures and on the perfect cell, with the atoms held. Those are the states that were stable in r²SCAN or might become so, and the hybrid hasn't tested any other charge. The valence-band top is the perfect cell's highest level, moved by r²SCAN's step from its k-point to the true top, and the gap of 4.6 eV is HSE06's by our DFT code.", "As the Fermi level rises through the gap, the defect's charge goes from 0 to −1. (0/−1) lies 0.76 eV above the valence-band top and 3.87 eV below the conduction-band bottom. No positive state was found to be stable in the gap (but no starting structure put a second hole into the first one's distortion).", "Counting from the valence-band top, the study from r²SCAN's energies, in the same gap, has (0/−1) at 1.13 eV. That study's energy at a charge of 0 isn't plain r²SCAN's, whose self-interaction tends to spread a carrier. The trapped hole's energy is taken from its orbital, as calculated in the same structure without that carrier.", "At a charge of −1, it has 4 N at 2.03 Å, where Ga had 4 N at 1.95 Å. At a charge of 0, with one unpaired electron and 58% of the atoms' spin on one N, it has 4 N at 2.00 to 2.16 Å, where Ga had 4 N at 1.95 Å.", "With self-interaction taken out, the study in r²SCAN traps a hole 1.13 eV from the valence-band top, at a charge of 0. Methods can differ by half an eV or more on such a carrier, even on one structure.", "HSE06 often makes so wide a gap too narrow, by a few tenths of an eV or, in the widest, by over 2 eV, so levels may lie further from one edge or both than is given, and one just inside the true gap may be missed.", "The remaining notes are on the crystal's structure and ground state.", "Another structure of this formula, one from Alexandria in space group Pmn2_1, lies 18 meV per atom below the crystal."]}, "run_times": {"this_property": ["Our DFT code, r²SCAN single point (8 atoms, 5×5×5 k-mesh): 5 s on 4 vCPUs (AMD EPYC).", "Our DFT code, HSE06 single point with band energies (8 atoms, 54 k-points, bands at 1 k-point): 8 s on 16 vCPUs (AMD EPYC).", "Our DFT code, r²SCAN single point with band energies (8 atoms, 256 k-points, bands at 4 k-points): 6 s on 4 vCPUs (AMD EPYC).", "Our DFT code, r²SCAN DFPT Γ-point phonons, permittivity and Born charges with their ground state (8 atoms, 5×5×5 k-mesh, further k-points of its own for the field's response): 20 s on 4 vCPUs (AMD EPYC).", "pydefect, finite-size charge corrections, 10 runs: 3 to 5 s each on 4 vCPUs, summing to 32 s.", "Its runs, timed or not, include those on the perfect crystal, and the semilocal search for the defect's structures."]}}